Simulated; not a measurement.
{"series": "Light atoms in amorphous Cu₅₀Zr₅₀", "what_changes": "the guest", "about": "These values are gathered from the members' own records, and the series may have further members that aren't given here. A pair of members is compared in the methods that have both. The methods disagree on it if two put it in opposite orders, each by more than any stated margin, and it's otherwise too close to tell if one is within that margin. Signs are counted likewise. A percentage is null where the mean size is within the margin. Agreement between methods doesn't show that they're right.", "quantities": [{"quantity": "the solution energy at a cell's lowest site, from the element's gas (or diamond, or α-boron), in eV", "methods_and_checks": [{"for": ["H"], "about": "Plane-wave PAW DFT in VASP 6.6.1, as means over periodic cells of 100 to 120 atoms that learned potentials quenched. The learned potential PET-MAD-S 1.6 mapped the guest's sites and hops. r²SCAN chose among them, and relaxed the lowest site and the highest saddle. PBEsol and RPBE are single points on those structures, scaled to their own volumes of the host, and may themselves prefer others. No value includes vibrations, and the search can miss a lower site or chain. Between the cells of one glass, the activation energy of diffusion has a standard deviation of about 15%. The solution energy's is 0.06 eV for H in alloys and 0.2 eV in nitrides and carbides (of a typical 0.4 eV), 0.2 to 0.3 eV for N, O and F (about 10%), 0.3 to 0.4 eV for B, C and Cl (35 to 50%), and 0.2, 0.45 and 0.7 eV for He, S and Ar (about 20%). Br's is 0.7 eV, as large as its typical value. A smaller difference between two hosts may be chance. Its check against measurements missed. With zero-point terms, the main method's activation energies for H's hops in Pd–Si, Pd–Cu–Si and Fe–Ni–B were off by +32, +43 and −3%, or 26% on average, for a mark of 25% that was set beforehand. Four of those six measurements are of local hops, and against the two of long-range diffusion ours are about 50 and 80% too high. Near room temperature D was too low in all four glasses, by about 4 times (Fe–Ni–B), 30 (Pd–Si), several hundred or more (Ni–P) and 10⁵ (Ni–Zr, whose samples had less Zr and a few per cent of H). As effective barriers those are 34% too high on average, for the same mark, and their differences between the glasses were worse than a guess of none. In Pd–Si, r²SCAN's solution energy matched one that we derived from an isotherm, which is unsure by about 30%, while PBEsol's was 140% deeper and RPBE's about zero. The measured Fe–Ni glasses mostly had P or Mo too. A sample's H may fill its deepest sites, and against heavily loaded Ni–Zr and Ti–Ni our activation energies are about 70% higher."}, {"for": ["O"], "about": "Plane-wave PAW DFT in VASP 6.6.1, as means over periodic cells of 100 to 120 atoms that learned potentials quenched. The learned potential PET-MAD-S 1.6 mapped the guest's sites and hops. r²SCAN chose among them, and relaxed the lowest site and the highest saddle. PBEsol and RPBE are single points on those structures, scaled to their own volumes of the host, and may themselves prefer others. No value includes vibrations, and the search can miss a lower site or chain. Between the cells of one glass, the activation energy of diffusion has a standard deviation of about 15%. The solution energy's is 0.06 eV for H in alloys and 0.2 eV in nitrides and carbides (of a typical 0.4 eV), 0.2 to 0.3 eV for N, O and F (about 10%), 0.3 to 0.4 eV for B, C and Cl (35 to 50%), and 0.2, 0.45 and 0.7 eV for He, S and Ar (about 20%). Br's is 0.7 eV, as large as its typical value. A smaller difference between two hosts may be chance. This sort of case hasn't been checked against measurements. For H in metallic glasses, the same calculation mostly gave barriers that were too high, by 30 to 80%, and too low a D."}], "members": [{"member": "H", "r²SCAN": -0.95, "PBEsol": -0.99, "RPBE": -0.7}, {"member": "O", "note": "Its record lists doubts.", "r²SCAN": -5.85, "PBEsol": -5.69, "RPBE": -4.95}], "agreement": {"margin": 0.05, "all methods": {"on_each_member's_sign": {"agree": 2, "disagree": 0}, "on_each_pair's_order": {"agree": 1, "disagree": 0}}, "PBEsol against r²SCAN": {"on_each_member's_sign": {"agree": 2, "disagree": 0}, "on_each_pair's_order": {"agree": 1, "disagree": 0}, "mean_difference": 0.06, "mean_absolute_difference_as_percent_of_the_mean_size": 2.9, "mean_absolute_difference_in_changes_between_members_as_percent_of_their_mean_size": 4.1}, "RPBE against r²SCAN": {"on_each_member's_sign": {"agree": 2, "disagree": 0}, "on_each_pair's_order": {"agree": 1, "disagree": 0}, "mean_difference": 0.575, "mean_absolute_difference_as_percent_of_the_mean_size": 16.9, "mean_absolute_difference_in_changes_between_members_as_percent_of_their_mean_size": 13.3}}}, {"quantity": "the activation energy of permeation: the highest saddle on the lowest endless chain, from the element's gas (or diamond, or α-boron), in eV", "methods_and_checks": [{"for": ["H"], "about": "Plane-wave PAW DFT in VASP 6.6.1, as means over periodic cells of 100 to 120 atoms that learned potentials quenched. The learned potential PET-MAD-S 1.6 mapped the guest's sites and hops. r²SCAN chose among them, and relaxed the lowest site and the highest saddle. PBEsol and RPBE are single points on those structures, scaled to their own volumes of the host, and may themselves prefer others. No value includes vibrations, and the search can miss a lower site or chain. Between the cells of one glass, the activation energy of diffusion has a standard deviation of about 15%. The solution energy's is 0.06 eV for H in alloys and 0.2 eV in nitrides and carbides (of a typical 0.4 eV), 0.2 to 0.3 eV for N, O and F (about 10%), 0.3 to 0.4 eV for B, C and Cl (35 to 50%), and 0.2, 0.45 and 0.7 eV for He, S and Ar (about 20%). Br's is 0.7 eV, as large as its typical value. A smaller difference between two hosts may be chance. Its check against measurements missed. With zero-point terms, the main method's activation energies for H's hops in Pd–Si, Pd–Cu–Si and Fe–Ni–B were off by +32, +43 and −3%, or 26% on average, for a mark of 25% that was set beforehand. Four of those six measurements are of local hops, and against the two of long-range diffusion ours are about 50 and 80% too high. Near room temperature D was too low in all four glasses, by about 4 times (Fe–Ni–B), 30 (Pd–Si), several hundred or more (Ni–P) and 10⁵ (Ni–Zr, whose samples had less Zr and a few per cent of H). As effective barriers those are 34% too high on average, for the same mark, and their differences between the glasses were worse than a guess of none. In Pd–Si, r²SCAN's solution energy matched one that we derived from an isotherm, which is unsure by about 30%, while PBEsol's was 140% deeper and RPBE's about zero. The measured Fe–Ni glasses mostly had P or Mo too. A sample's H may fill its deepest sites, and against heavily loaded Ni–Zr and Ti–Ni our activation energies are about 70% higher."}, {"for": ["O"], "about": "Plane-wave PAW DFT in VASP 6.6.1, as means over periodic cells of 100 to 120 atoms that learned potentials quenched. The learned potential PET-MAD-S 1.6 mapped the guest's sites and hops. r²SCAN chose among them, and relaxed the lowest site and the highest saddle. PBEsol and RPBE are single points on those structures, scaled to their own volumes of the host, and may themselves prefer others. No value includes vibrations, and the search can miss a lower site or chain. Between the cells of one glass, the activation energy of diffusion has a standard deviation of about 15%. The solution energy's is 0.06 eV for H in alloys and 0.2 eV in nitrides and carbides (of a typical 0.4 eV), 0.2 to 0.3 eV for N, O and F (about 10%), 0.3 to 0.4 eV for B, C and Cl (35 to 50%), and 0.2, 0.45 and 0.7 eV for He, S and Ar (about 20%). Br's is 0.7 eV, as large as its typical value. A smaller difference between two hosts may be chance. This sort of case hasn't been checked against measurements. For H in metallic glasses, the same calculation mostly gave barriers that were too high, by 30 to 80%, and too low a D."}], "members": [{"member": "H", "r²SCAN": -0.34, "PBEsol": -0.42, "RPBE": -0.16}, {"member": "O", "note": "Its record lists doubts.", "r²SCAN": -3.98, "PBEsol": -3.78, "RPBE": -3.36}], "agreement": {"margin": 0.05, "all methods": {"on_each_member's_sign": {"agree": 2, "disagree": 0}, "on_each_pair's_order": {"agree": 1, "disagree": 0}}, "PBEsol against r²SCAN": {"on_each_member's_sign": {"agree": 2, "disagree": 0}, "on_each_pair's_order": {"agree": 1, "disagree": 0}, "mean_difference": 0.06, "mean_absolute_difference_as_percent_of_the_mean_size": 6.5, "mean_absolute_difference_in_changes_between_members_as_percent_of_their_mean_size": 7.7}, "RPBE against r²SCAN": {"on_each_member's_sign": {"agree": 2, "disagree": 0}, "on_each_pair's_order": {"agree": 1, "disagree": 0}, "mean_difference": 0.4, "mean_absolute_difference_as_percent_of_the_mean_size": 18.5, "mean_absolute_difference_in_changes_between_members_as_percent_of_their_mean_size": 12.1}}}, {"quantity": "the activation energy of diffusion: the highest saddle on the lowest endless chain, over the lowest site, in eV", "methods_and_checks": [{"for": ["H"], "about": "Plane-wave PAW DFT in VASP 6.6.1, as means over periodic cells of 100 to 120 atoms that learned potentials quenched. The learned potential PET-MAD-S 1.6 mapped the guest's sites and hops. r²SCAN chose among them, and relaxed the lowest site and the highest saddle. PBEsol and RPBE are single points on those structures, scaled to their own volumes of the host, and may themselves prefer others. No value includes vibrations, and the search can miss a lower site or chain. Between the cells of one glass, the activation energy of diffusion has a standard deviation of about 15%. The solution energy's is 0.06 eV for H in alloys and 0.2 eV in nitrides and carbides (of a typical 0.4 eV), 0.2 to 0.3 eV for N, O and F (about 10%), 0.3 to 0.4 eV for B, C and Cl (35 to 50%), and 0.2, 0.45 and 0.7 eV for He, S and Ar (about 20%). Br's is 0.7 eV, as large as its typical value. A smaller difference between two hosts may be chance. Its check against measurements missed. With zero-point terms, the main method's activation energies for H's hops in Pd–Si, Pd–Cu–Si and Fe–Ni–B were off by +32, +43 and −3%, or 26% on average, for a mark of 25% that was set beforehand. Four of those six measurements are of local hops, and against the two of long-range diffusion ours are about 50 and 80% too high. Near room temperature D was too low in all four glasses, by about 4 times (Fe–Ni–B), 30 (Pd–Si), several hundred or more (Ni–P) and 10⁵ (Ni–Zr, whose samples had less Zr and a few per cent of H). As effective barriers those are 34% too high on average, for the same mark, and their differences between the glasses were worse than a guess of none. In Pd–Si, r²SCAN's solution energy matched one that we derived from an isotherm, which is unsure by about 30%, while PBEsol's was 140% deeper and RPBE's about zero. The measured Fe–Ni glasses mostly had P or Mo too. A sample's H may fill its deepest sites, and against heavily loaded Ni–Zr and Ti–Ni our activation energies are about 70% higher."}, {"for": ["O"], "about": "Plane-wave PAW DFT in VASP 6.6.1, as means over periodic cells of 100 to 120 atoms that learned potentials quenched. The learned potential PET-MAD-S 1.6 mapped the guest's sites and hops. r²SCAN chose among them, and relaxed the lowest site and the highest saddle. PBEsol and RPBE are single points on those structures, scaled to their own volumes of the host, and may themselves prefer others. No value includes vibrations, and the search can miss a lower site or chain. Between the cells of one glass, the activation energy of diffusion has a standard deviation of about 15%. The solution energy's is 0.06 eV for H in alloys and 0.2 eV in nitrides and carbides (of a typical 0.4 eV), 0.2 to 0.3 eV for N, O and F (about 10%), 0.3 to 0.4 eV for B, C and Cl (35 to 50%), and 0.2, 0.45 and 0.7 eV for He, S and Ar (about 20%). Br's is 0.7 eV, as large as its typical value. A smaller difference between two hosts may be chance. This sort of case hasn't been checked against measurements. For H in metallic glasses, the same calculation mostly gave barriers that were too high, by 30 to 80%, and too low a D."}], "members": [{"member": "H", "r²SCAN": 0.61, "PBEsol": 0.56, "RPBE": 0.54}, {"member": "O", "note": "Its record lists doubts.", "r²SCAN": 1.88, "PBEsol": 1.91, "RPBE": 1.58}], "agreement": {"margin": 0.05, "all methods": {"on_each_member's_sign": {"agree": 2, "disagree": 0}, "on_each_pair's_order": {"agree": 1, "disagree": 0}}, "PBEsol against r²SCAN": {"on_each_member's_sign": {"agree": 2, "disagree": 0}, "on_each_pair's_order": {"agree": 1, "disagree": 0}, "mean_difference": -0.01, "mean_absolute_difference_as_percent_of_the_mean_size": 3.2, "mean_absolute_difference_in_changes_between_members_as_percent_of_their_mean_size": 6.3}, "RPBE against r²SCAN": {"on_each_member's_sign": {"agree": 2, "disagree": 0}, "on_each_pair's_order": {"agree": 1, "disagree": 0}, "mean_difference": -0.185, "mean_absolute_difference_as_percent_of_the_mean_size": 14.9, "mean_absolute_difference_in_changes_between_members_as_percent_of_their_mean_size": 18.1}}}]}